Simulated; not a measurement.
{"formula": "Ba11Sr4", "space_group": "P4_2/mnm", "property": "orbital make-up of the electronic states", "method": {"name": "r²SCAN, with Löwdin's projections of the states", "program": "our DFT code", "known_error": "In our tests on 61 crystals, our DFT code and VASP agreed within 0.05 eV on a centre and 1 point on a share nine times in ten, but another choice of orbitals often changes a share by 10 to 60% of itself, and typically moves a centre by 0.1 eV, or by 0.3 for an early metal's d and 0.7 for a metal's p."}, "notes": ["Our DFT code projects the states on free atoms' orbitals, made orthogonal by Löwdin's method, and our own script averages over energy, so counts and shares are approximate.", "A shell's centre is the mean energy of the middle 80% of its filled states, over all its element's atoms, and its marks are the means around their 10% and 90% points. Its count includes its share of the bonds, so a formally empty shell has one too.", "Energies are from the Fermi level, and states are counted down to −17 eV. A shell may have gaps between its marks, so its centre is a mean and needn't be a level. Weight in a distant band can pull a mark far out, and the centre too.", "Densities of states are of both spins, and are converged to about 5%, except beside narrow peaks and in dips. Those at the Fermi level are averaged over about 0.1 eV, so beside a steep edge they take in its tail.", "The rest of the states lies in shells that aren't named, such as most elements' outer s, or in no orbital, as between the atoms. Most metals' empty p shells aren't projected on, so their neighbours' counts and shares take in part of that weight.", "The empty d shells of Ba and Sr are projected on for the shares, and not for the counts.", "The d shells of Ba and Sr are wide enough to take in part of the neighbours' states, so their weight at the Fermi level can be too high.", "These states are calculated without spin–orbit coupling, which would split Ba 5p."], "caution": "The crystal's structure or ground state is in some doubt; see the notes after the results.", "structure": {"cell": {"a": 15.519, "c": 8.137}, "sites": [["Ba", "2a", 0, 0, 0], ["Ba", "4f", 0.3983, 0.3983, 0], ["Ba", "8i", 0.061, 0.7357, 0], ["Ba", "8j", 0.1867, 0.1867, 0.2528], ["Sr", "8i", 0.1298, 0.4675, 0]], "relaxed_in": "r²SCAN", "starting_structure": "a calculated one from the Alexandria database"}, "values": {"filled_shells": {"Ba 5p": {"electrons_per_atom": 6.0, "centre_eV": -14.76, "lower_mark_eV": -14.9, "upper_mark_eV": -14.6}}, "states_at_the_fermi_level_per_eV_per_atom": 1.05, "mean_states_per_eV_per_atom_in_ranges_from_the_fermi_level": {"−1.5 to 0 eV": 1.03, "−0.3 to 0 eV": 0.91, "0 to 0.3 eV": 1.23, "0 to 1.5 eV": 2.13}, "shares_at_the_fermi_level_percent": {"Ba 5d": 70, "Sr 4d": 12, "the rest": 17}, "states_at_the_fermi_level_per_eV_per_atom_of_its_element": {"Ba 5d": 1.01, "Sr 4d": 0.49}}, "ground_state": {"method": "r²SCAN", "program": "our DFT code", "energy_above_hull_meV_per_atom": 46, "magnetic_order": "antiferromagnetic"}, "notes_on_the_results": {"notes": ["Within 1.5 eV of the Fermi level the density of states, per eV and atom and averaged over about 0.1 eV, is highest (2.97) at +1.10 eV. It stays above half of that from +0.28 to +1.48 eV. Within 1.5 eV of the Fermi level it is lowest (0.57) at −1.45 eV.", "The remaining notes are on the crystal's structure and ground state.", "DFT often gives a metal weak moments that the real one lacks, so this one's may not be real.", "In its magnetic order, a distortion strains the crystal by up to 0.4% and shifts atoms by up to 0.05 Å, which is averaged out in the structure that is given."]}, "run_times": {"this_property": ["Our DFT code, r²SCAN single point with density of states, with its SCF unconverged, 2 runs (30 atoms, 45 k-points, 200-point k-mesh for the density of states, spin-polarised): 66 to 84 min each on 16 vCPUs (Intel Xeon).", "Our DFT code, r²SCAN single point with density of states, 2 runs (30 atoms, 45 k-points, 200-point k-mesh for the density of states, spin-polarised): 41 to 72 min each on 32 vCPUs.", "Together these used 100 vCPU-hours.", "Of these, the runs added for the analysis of the shells (methods run: r²SCAN) used 61 vCPU-hours.", "Of these, the runs added for the analysis of the Fermi level (methods run: r²SCAN) used 40 vCPU-hours.", "A calculation may also rest on runs that weren't added for it."]}}